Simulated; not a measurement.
{"material": "amorphous La₄₈Ba₂₄Al₁₇Ti₁₁ oxide", "family": "optical oxide films and glasses", "design": {"base": "La", "second": "Ba", "second_percent": 24, "third": "Al", "third_percent": 17, "fourth": "Ti", "fourth_percent": 11}, "nominal_atomic_percent": {"Al": 6.98, "Ba": 9.86, "La": 19.71, "O": 58.93, "Ti": 4.52}, "method": "One cell of this glass, which learned potentials quenched from the melt and DFT then relaxed. One cell's values scatter about the glass's. Springs kept the hot anions from pairing. So fast a quench leaves more disorder than a real glass has, and the composition may really crystallise or unmix. VASP then calculated the cells in r²SCAN+rVV10 at one k-point, without spin. A cell counts as relaxed if no force is over 0.15 eV/Å. A learned potential proposes how the ions follow a strain or a field, and directions in which it slides are pinned. That can leave one cell's modulus a fifth too high. The moduli are Voigt's averages, an upper bound. Neighbours are counted within 1.32 times the cation's usual distance to its three nearest anions, and their means are over the cations. The mean bond length averages each kind of bond's median. The formation energy is from the elements' crystals and molecules, whose runs had their own cutoff and k-meshes, with no correction. The electrons' responses are plain r²SCAN's. The spectrum is of independent electrons on a finer mesh, with the empty bands raised by HSE06's shift. Tauc's line is fitted where α is 30,000 to 200,000 per cm, and no gap is given where it ends well below the cells' lowest transitions. The index is at 633 nm, from ε∞ in a finite field, with that spectrum's dispersion.", "check_against_measurements": {"summary": "Against measurements on dense films and bulk glasses of oxides and oxynitrides, this method's mean error, and its root-mean-square error in a change, were: density 1% low and 5% (45 cases); Young's modulus 18% low and 21% (29 cases); index 1% high and 3% (34 cases); dielectric constant κ 3% low and 37% (76 cases); Tauc gap 13% low and 23% (31 cases, and 1 with no value). Over amorphous materials of all sorts, they were 1% high and 2% for 50 bond lengths, and 1% high and 13% for 53 coordination numbers. No formation energy or thermal conductivity was compared.", "properties": {"density": {"bar": "met", "least_change_taken_as_resolved": "12%"}, "Young's modulus": {"bar": "missed, with an error in a change of 21% (23% among films), against a bar of 11% and 64% for predicting no change", "least_change_taken_as_resolved": "26%"}, "refractive index": {"bar": "missed, with an error in a change of 4.1% among films, against a bar of 3.5% and 19% for predicting no change", "least_change_taken_as_resolved": "7%"}, "dielectric constant κ": {"bar": "missed, with an error in a change of 37% (45% among films), against a bar of 15% and 90% for predicting no change", "least_change_taken_as_resolved": "57%"}, "Tauc gap": {"bar": "missed, with an error in a change of 23%, against a bar of 9% and 39% for predicting no change", "least_change_taken_as_resolved": "26%"}, "mean bond length": {"bar": "missed, with an error in a change of 2.7% among films, against a bar of 2% and 22% for predicting no change", "least_change_taken_as_resolved": "4%"}, "mean coordination number": {"bar": "missed, with an error in a change of 13% (15% among films), against a bar of 10% and 69% for predicting no change", "least_change_taken_as_resolved": "17%"}}}, "known_limit": "In the comparison with measurements, five of nine films with much La or Zr had a calculated κ of 1.6 to 1.8 times the measured one, though two of LaLuO₃ had a third too little. So a rise in κ that comes from adding either may not be real.", "atoms_in_the_cell": {"Al": 7, "Ba": 10, "La": 19, "O": 59, "Ti": 5}, "density_g_per_cm3": 5.295, "youngs_modulus_gpa": 49.349, "mean_coordination": 5.805, "mean_bond_length_angstrom": 2.409, "formation_energy_ev_per_atom": -3.45, "static_dielectric_constant": 18.313, "refractive_index": 1.954, "tauc_gap_ev": 5.048, "bulk_modulus_gpa": 49.967, "shear_modulus_gpa": 18.477, "electronic_dielectric_constant": 3.705, "hse06_gap_between_levels_at_gamma_ev": 4.734, "failures": [], "structure_from_the_learned_potential": {"cubic_cell_side_angstrom": 11.95, "positions_angstrom": {"Al": [[8.259, 3.489, 6.208], [1.559, 8.26, 0.797], [8.07, 8.017, 9.684], [0.999, 2.189, 4.548], [4.531, 5.692, 3.592], [5.642, 9.339, 10.793], [8.593, 9.406, 6.732]], "Ba": [[3.643, 2.867, 9.882], [11.816, 10.023, 6.23], [0.423, 11.704, 2.408], [7.312, 7.263, 1.308], [1.936, 6.611, 9.051], [5.049, 8.883, 7.194], [11.67, 3.378, 7.328], [1.455, 5.089, 2.289], [8.889, 0.393, 8.474], [4.426, 5.775, 0.008]], "La": [[10.227, 3.998, 3.003], [7.506, 6.642, 5.156], [2.871, 10.632, 11.236], [10.981, 8.005, 3.234], [3.442, 2.362, 1.6], [11.415, 9.212, 10.635], [2.327, 0.564, 6.83], [6.722, 3.319, 2.837], [5.298, 0.204, 8.877], [8.228, 10.13, 3.788], [5.615, 0.223, 5.192], [5.998, 11.861, 1.473], [9.408, 5.117, 11.32], [9.807, 1.008, 4.786], [4.314, 3.902, 6.347], [9.81, 1.548, 0.335], [3.965, 8.969, 2.714], [6.746, 5.134, 8.534], [10.453, 6.657, 7.615]], "O": [[11.743, 8.299, 8.641], [9.31, 2.219, 6.821], [11.768, 8.107, 0.957], [7.378, 1.85, 0.834], [5.08, 1.589, 3.042], [6.625, 3.47, 6.856], [8.856, 5.113, 6.652], [1.55, 2.314, 2.894], [1.002, 8.162, 4.703], [0.647, 11.178, 10.845], [11.859, 0.46, 8.262], [8.834, 3.017, 10.795], [0.685, 5.895, 6.782], [9.362, 10.939, 6.311], [10.596, 10.368, 3.678], [8.922, 8.562, 11.199], [11.376, 5.833, 3.491], [8.427, 9.182, 8.459], [8.405, 3.332, 4.443], [0.012, 1.748, 11.313], [10.313, 1.551, 2.498], [7.221, 9.053, 5.669], [11.394, 2.947, 4.797], [6.345, 2.095, 9.837], [9.711, 11.347, 11.042], [8.055, 10.432, 1.365], [6.41, 7.869, 10.247], [6.569, 11.562, 7.296], [1.753, 8.42, 10.995], [2.104, 9.82, 1.497], [4.276, 4.835, 8.473], [8.317, 4.801, 1.69], [4.206, 4.581, 2.276], [4.506, 9.943, 9.618], [5.364, 7.142, 3.039], [3.053, 5.867, 4.579], [2.698, 7.154, 1.504], [6.801, 10.751, 10.801], [0.675, 0.464, 4.965], [7.656, 0.448, 3.981], [6.291, 6.665, 7.0], [2.777, 7.666, 6.889], [11.518, 4.91, 9.904], [1.156, 2.727, 9.384], [3.759, 11.016, 6.001], [5.579, 10.505, 3.299], [5.131, 3.238, 0.102], [8.781, 6.46, 9.366], [9.743, 8.165, 6.094], [8.613, 7.817, 3.252], [6.93, 4.874, 11.012], [2.116, 2.717, 5.818], [2.604, 0.404, 9.387], [3.941, 0.411, 0.438], [4.998, 9.252, 0.478], [4.333, 1.667, 7.223], [5.751, 4.841, 4.52], [11.163, 3.978, 0.539], [2.054, 4.205, 11.631]], "Ti": [[0.784, 0.814, 9.778], [6.841, 2.992, 11.315], [8.394, 10.297, 11.587], [1.816, 6.852, 5.655], [0.42, 3.652, 10.987]]}}, "structure_relaxed_by_dft": {"cubic_cell_side_angstrom": 11.908, "positions_angstrom": {"Al": [[8.221, 3.481, 6.179], [1.596, 8.213, 0.821], [8.038, 7.97, 9.683], [0.994, 2.229, 4.547], [4.529, 5.676, 3.573], [5.621, 9.319, 10.77], [8.53, 9.386, 6.729]], "Ba": [[3.628, 2.806, 9.846], [11.763, 9.977, 6.266], [0.449, 11.694, 2.394], [7.241, 7.228, 1.32], [1.906, 6.557, 9.016], [4.997, 8.859, 7.136], [11.606, 3.374, 7.337], [1.458, 5.104, 2.259], [8.831, 0.416, 8.462], [4.402, 5.756, 11.817]], "La": [[10.228, 4.006, 2.985], [7.441, 6.626, 5.119], [2.866, 10.582, 11.204], [10.966, 8.01, 3.242], [3.432, 2.399, 1.575], [11.386, 9.141, 10.637], [2.31, 0.527, 6.765], [6.727, 3.27, 2.827], [5.283, 0.193, 8.839], [8.179, 10.111, 3.775], [5.574, 0.231, 5.158], [5.948, 11.804, 1.416], [9.386, 5.092, 11.287], [9.816, 1.006, 4.793], [4.292, 3.879, 6.313], [9.764, 1.508, 0.347], [3.921, 8.968, 2.829], [6.737, 5.088, 8.491], [10.396, 6.635, 7.576]], "O": [[11.684, 8.272, 8.625], [9.274, 2.222, 6.805], [11.763, 8.009, 0.977], [7.351, 1.823, 0.812], [5.043, 1.583, 3.01], [6.587, 3.411, 6.817], [8.773, 5.103, 6.667], [1.549, 2.373, 2.899], [1.039, 8.171, 4.677], [0.638, 11.125, 10.821], [11.808, 0.43, 8.208], [8.82, 2.984, 10.737], [0.657, 5.873, 6.736], [9.316, 10.911, 6.312], [10.558, 10.364, 3.675], [8.898, 8.507, 11.197], [11.37, 5.841, 3.531], [8.376, 9.142, 8.457], [8.398, 3.387, 4.421], [0.002, 1.734, 11.265], [10.296, 1.566, 2.503], [7.176, 9.02, 5.647], [11.349, 2.978, 4.81], [6.342, 2.095, 9.763], [9.698, 11.294, 10.952], [8.091, 10.508, 1.343], [6.387, 7.827, 10.285], [6.508, 11.438, 7.261], [1.79, 8.361, 10.977], [2.084, 9.784, 1.53], [4.257, 4.787, 8.468], [8.293, 4.79, 1.676], [4.246, 4.613, 2.214], [4.489, 9.892, 9.579], [5.379, 7.168, 3.173], [3.048, 5.821, 4.56], [2.76, 7.137, 1.541], [6.778, 10.732, 10.767], [0.64, 0.504, 4.94], [7.633, 0.497, 4.002], [6.227, 6.637, 6.979], [2.75, 7.61, 6.86], [11.482, 4.883, 9.873], [1.155, 2.697, 9.349], [3.677, 10.918, 5.811], [5.599, 10.471, 3.273], [5.116, 3.224, 0.06], [8.756, 6.426, 9.337], [9.693, 8.157, 6.073], [8.6, 7.808, 3.22], [6.913, 4.855, 10.956], [2.1, 2.719, 5.838], [2.579, 0.361, 9.308], [3.901, 0.45, 0.386], [4.981, 9.307, 0.5], [4.334, 1.582, 7.108], [5.727, 4.784, 4.495], [11.148, 3.968, 0.556], [2.066, 4.183, 11.585]], "Ti": [[0.773, 0.782, 9.73], [6.832, 2.975, 11.255], [8.381, 10.265, 11.531], [1.797, 6.813, 5.613], [0.422, 3.624, 10.955]]}}, "run_times": ["melt and quench on the learned potential PET-MAD-S 1.6 (with VASP's single points, to correct its pressure), 6 runs (97 to 102 atoms): 4,691 to 7,178 s each on 4 vCPUs (AMD EPYC, Intel Xeon).", "r²SCAN+rVV10 relaxation in VASP, 6 runs (97 to 102 atoms): 691 to 4,965 s each on 16 vCPUs (AMD EPYC, Intel Xeon).", "r²SCAN response to a field in VASP, 4 runs (97 to 102 atoms): 3,032 to 5,124 s each on 16 vCPUs (AMD EPYC).", "r²SCAN+rVV10 force constants in VASP, 4 runs (97 to 102 atoms): 1,294 to 2,365 s each on 16 vCPUs (AMD EPYC, Intel Xeon).", "r²SCAN+rVV10 elastic constants in VASP, 6 runs (97 to 102 atoms): 1,716 to 3,848 s each on 16 vCPUs (AMD EPYC, Intel Xeon).", "HSE06 levels in VASP, 4 runs (97 to 102 atoms): 331 to 604 s each on 16 vCPUs (AMD EPYC, Intel Xeon).", "r²SCAN optical spectrum in VASP, 4 runs (97 to 102 atoms): 1,351 to 1,920 s each on 16 vCPUs (AMD EPYC, Intel Xeon)."]}